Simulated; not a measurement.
{"formula": "Li6Zr6HCl18", "space_group": "P1", "property": "surface energy and band edges", "of": {"face": "(2 2 -3)", "terminations": ["4 Cl (out of Li5Zr4HCl16), with Zr at 0.30 Å, LiCl at 2.33 Å, Cl at 2.41 Å, Li5Zr4HCl12 (out of Li5Zr4HCl16) at 2.59 Å and Zr at 2.88 Å beneath it as cut", "4 Cl (out of Li5Zr4HCl16), with Zr at 0.34 Å, Li5Zr4HCl12 (out of Li5Zr4HCl16) at 2.52 Å and Cl at 2.69 Å beneath it as cut"]}, "method": {"name": "r²SCAN on a slab", "program": "dft"}, "notes": ["The cut isn't flat, but goes round some atoms.", "The cut breaks 9.4 Li–Cl (2.42 to 2.84 Å) and 1.6 Zr–Cl (2.69 to 2.73 Å) bonds per nm², for the two new faces together.", "The slab's two sides differ, so its energy and stress are their means, and any pair of numbers is in the order of the terminations.", "The slab is bare and stoichiometric. A learned potential (PET-OMat) chose its cut and starting positions, from which r²SCAN relaxed it, with its middle held.", "The remaining notes are on the crystal's structure and ground state.", "r²SCAN can choose the wrong magnetic order, or give one to a crystal that really has none."], "caution": "Some of these results are doubtful; see the notes after them.", "values": {"mean_surface_energy_J_per_m2": null, "ionisation_energy_eV": null, "electron_affinity_eV": null}, "structure": {"cell": {"a": 8.899, "b": 9.686, "c": 9.702, "alpha": 110.86, "beta": 107.85, "gamma": 107.77}, "sites": [["Li", "1a", 0, 0, 0], ["Li", "1a", 0.0671, 0.5179, 0.693], ["Li", "1a", 0.2531, 0.372, 0.4439], ["Li", "1a", 0.3321, 0.8987, 0.1466], ["Li", "1a", 0.4472, 0.822, 0.5247], ["Li", "1a", 0.8816, 0.0698, 0.626], ["Zr", "1a", 0.4097, 0.3533, 0.8415], ["Zr", "1a", 0.504, 0.3111, 0.1606], ["Zr", "1a", 0.641, 0.6765, 0.2137], ["Zr", "1a", 0.688, 0.2208, 0.9347], ["Zr", "1a", 0.8284, 0.5843, 0.9829], ["Zr", "1a", 0.9142, 0.5366, 0.2982], ["H", "1a", 0.6702, 0.4378, 0.0778], ["Cl", "1a", 0.0349, 0.7494, 0.8838], ["Cl", "1a", 0.1045, 0.2546, 0.5785], ["Cl", "1a", 0.136, 0.7068, 0.2302], ["Cl", "1a", 0.1928, 0.1841, 0.9122], ["Cl", "1a", 0.2226, 0.635, 0.5644], ["Cl", "1a", 0.2945, 0.1443, 0.2615], ["Cl", "1a", 0.3541, 0.6056, 0.9695], ["Cl", "1a", 0.4063, 0.0852, 0.6575], ["Cl", "1a", 0.4552, 0.5494, 0.3347], ["Cl", "1a", 0.5064, 0.0332, 0.0178], ["Cl", "1a", 0.5617, 0.5028, 0.7143], ["Cl", "1a", 0.5986, 0.9395, 0.3773], ["Cl", "1a", 0.7314, 0.9541, 0.7703], ["Cl", "1a", 0.7666, 0.3929, 0.4319], ["Cl", "1a", 0.8192, 0.8592, 0.1245], ["Cl", "1a", 0.8765, 0.3454, 0.8122], ["Cl", "1a", 0.9206, 0.8065, 0.4879], ["Cl", "1a", 0.9765, 0.2883, 0.1739]], "relaxed_in": "r²SCAN", "starting_structure": "a calculated one from the Materials Project", "slab": {"atoms": 186, "thickness_A": 15.5, "surface_cell": {"a": 15.02, "b": 18.34, "gamma": 67.6}}}, "ground_state": {"method": "r²SCAN", "program": "dft", "energy_above_hull_meV_per_atom": 8, "magnetic_order": "ferromagnetic", "kind_of_order_is_decided_in_this_method": false}, "notes_on_the_results": {"notes": ["More than 3.5 Å below the face, neighbouring atoms move 0.5 Å against each other as the slab relaxes, so it may no longer be a piece of this crystal. So its figures are unreliable, and none is given as a value.", "The remaining notes are on the crystal's structure and ground state.", "The crystal's relaxation began in space group R-3 with 31 atoms in the primitive cell, and didn't keep that symmetry.", "In r²SCAN, a gap as narrow as this crystal's is often half the real one, or less."], "on_the_method": {"known_error": "None applies, since it gives no value."}}, "run_times": {"this_property": ["The learned potential PET-OMat, first guess at the structure, which DFT may not use (31 atoms): 10 s on 4 vCPUs (AMD EPYC).", "The learned potential PET-OMat, screening and relaxations of candidate slabs, 8 runs: from 11 s (at most 96 atoms) to 6.7 min (at most 200 atoms, 12 faces) on 16 vCPUs (AMD EPYC), summing to 21 min.", "r²SCAN single point, 25 runs (spin-polarised): from 51 s (31 atoms, 52 k-points) to 15 min (124 atoms, 12 k-points, cell with vacuum) on 16 vCPUs, summing to 2.6 h.", "r²SCAN single point, 5 runs (186 atoms, 12 k-points, spin-polarised, cell with vacuum): 14 to 31 min each on 32 vCPUs (Intel Xeon), summing to 1.8 h.", "r²SCAN relaxation in a fixed cell, 6 runs (124 atoms, 4 k-points, spin-polarised, cell with vacuum): from 11 min (12 steps) to 22 min (13 steps) on 16 vCPUs (AMD EPYC), summing to 96 min.", "r²SCAN relaxation in a fixed cell, 7 runs (spin-polarised, cell with vacuum): from 11 min (186 atoms, 4 k-points, 8 steps) to 18 min (186 atoms, 6 k-points, 8 steps) on 32 vCPUs, summing to 97 min.", "r²SCAN single point with band energies (186 atoms, 12 k-points, bands at 10 k-points, spin-polarised, cell with vacuum): 29 min on 32 vCPUs (Intel Xeon).", "r²SCAN single point with band energies, 7 runs (spin-polarised): from 28 s (31 atoms, 18 k-points, bands at 1 k-point) to 18 min (186 atoms, 4 k-points, bands at 10 k-points, cell with vacuum) on 16 vCPUs (AMD EPYC), summing to 83 min.", "HSE06 single point with band energies (31 atoms, 18 k-points, bands at 3 k-points, spin-polarised): 1.8 min on 32 vCPUs (AMD EPYC).", "Together these used 219 vCPU-hours.", "These runs were for 8 cuts of its faces together."]}}